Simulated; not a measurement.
{"formula": "CsPbTaO4", "space_group": "P2_1/m", "property": "band gap", "method": {"name": "HSE06, without phonons or spin–orbit coupling, but for the values that name the coupling", "program": "dft"}, "notes": ["HSE06's band edges were sought on its k-mesh, at points where the ground state's bands lie at or near their edges, and where its own levels pointed to a narrower gap. So a place that symmetry doesn't fix is usually taken from those bands, and is only rough.", "The change that spin–orbit coupling makes to the gap is from HSE06 made self-consistent with it.", "Coordinates of k are in the reciprocal axes of the conventional cell."], "caution": "The crystal's structure or ground state is in some doubt; see the notes after the results.", "structure": {"cell": {"a": 5.807, "b": 6.291, "c": 8.853, "beta": 116.41}, "sites": [["Cs", "2e", 0.0958, 0.25, 0.4115], ["Pb", "2e", 0.3759, 0.25, 0.0729], ["Ta", "2e", 0.7484, 0.25, 0.7968], ["O", "2e", 0.9641, 0.25, 0.7007], ["O", "2e", 0.9595, 0.25, 0.0297], ["O", "4f", 0.4543, 0.5033, 0.2667]], "relaxed_in": "r²SCAN+rVV10", "starting_structure": "a calculated one from the Alexandria database"}, "values": {"band_gap_eV": 4.25, "gap_type": "indirect", "valence_top_at": "zone-boundary point k = (0.5, 0, 0)", "conduction_bottom_at": "near k = (0.5, 0.23, −0.5)", "least_direct_gap_eV": 4.36, "least_direct_gap_at": "near k = (0.5, 0.23, −0.5)", "band_gap_with_spin_orbit_eV": 4.1, "least_direct_gap_with_spin_orbit_eV": 4.22}, "ground_state": {"method": "r²SCAN+rVV10", "program": "dft", "energy_above_hull_meV_per_atom": 126, "band_gap_eV": 3.63, "band_gap_with_spin_orbit_eV": 3.46, "magnetic_order": "none"}, "notes_on_the_results": {"notes": ["The remaining notes are on the crystal's structure and ground state.", "The crystal's relaxation moved far from the starting structure."], "on_the_method": {"known_error": "In our tests on 35 oxides of early transition metals to which it gave over 4 eV, HSE06's gap was always wider than the measured one, mostly an edge of absorption, by 1.0 eV on average."}}, "run_times": {"this_property": ["HSE06 single point with band energies, 2 runs (14 atoms): 15 s (18 k-points, bands at 2 k-points) and 18 s (24 k-points, bands at 6 k-points) on 16 vCPUs (Intel Xeon).", "HSE06+SOC single point with band energies (14 atoms, 18 k-points, bands at 2 k-points): 64 s on 16 vCPUs (Intel Xeon).", "Together these used 26 vCPU-minutes."]}}